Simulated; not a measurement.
{"formula": "BaIn2Te4", "space_group": "P4/nbm", "property": "band gap under pressure", "method": {"name": "r²SCAN+rVV10, from cells of slightly less and more volume with the shape and atoms relaxed, at 0 K", "program": "dft", "known_error": "In our tests of r²SCAN on nine mostly stiff crystals without moments, the gap's dE/d ln V was on average 1.0 eV from the measured one and its dE/dP 7 meV per GPa, though a soft crystal's error per GPa can be many times that."}, "notes": ["The slopes leave out spin–orbit coupling, which can change them.", "The remaining notes are on the crystal's structure and ground state.", "The gap in r²SCAN+rVV10 is typically 20 to 30% too narrow, by our tests.", "With spin–orbit coupling a gap in r²SCAN+rVV10 is usually too narrow, so it needn't be nearer the real one than the gap without."], "structure": {"origin_choice": 2, "cell": {"a": 8.568, "c": 7.141}, "sites": [["Ba", "2a", 0.25, 0.25, 0], ["In", "2c", 0.75, 0.25, 0], ["In", "2d", 0.75, 0.25, 0.5], ["Te", "8m", 0.0703, 0.9297, 0.25]], "relaxed_in": "r²SCAN+rVV10", "starting_structure": "a guess, made by putting other elements into another crystal's structure, and relaxing or resizing it with learned potentials"}, "values": {"gap_slope_with_pressure_meV_per_GPa": -62.1, "gap_slope_with_log_volume_eV": 1.48, "least_direct_gap_slope_with_log_volume_eV": 1.59, "hydrostatic_bulk_modulus_GPa": 23.8}, "ground_state": {"method": "r²SCAN+rVV10", "program": "dft", "energy_above_hull_meV_per_atom": 0, "band_gap_eV": 1.21, "band_gap_with_spin_orbit_eV": 0.97, "magnetic_order": "none"}, "notes_on_the_results": {"notes": ["With 2% less and more volume (steps of 0.02 in ln V), and the shape and atoms relaxed, the pressure changes by +0.50 and −0.45 GPa, which is a bulk modulus of 23.8 GPa. Each 1% of volume changes a by 0.39% and c by 0.22%.", "The r²SCAN+rVV10 gap changes by −31 meV when squeezed and by +28 meV when stretched, so dE/d ln V is 1.48 eV and dE/dP is −62.1 meV per GPa.", "The least direct gap changes by −32 meV when squeezed and by +32 meV when stretched, so its dE/d ln V is 1.59 eV and its dE/dP is −66.9 meV per GPa."]}, "run_times": {"this_property": ["r²SCAN+rVV10 relaxation in a fixed cell, 5 runs (14 atoms, 72 k-points): from 10 s (1 step) to 18 s (4 steps) on 16 vCPUs (AMD EPYC), summing to 65 s.", "r²SCAN+rVV10 single point with band energies, 3 runs (14 atoms, 16 k-points, bands at 25 k-points): 8 to 11 s each on 16 vCPUs (AMD EPYC), summing to 28 s.", "Together these used 25 vCPU-minutes."]}}